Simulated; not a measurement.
{"formula": "V3Ge", "space_group": "Pm-3n", "property": "the elastic constants, and the bulk, shear and Young's moduli", "method": {"name": "small strains, starting from the crystal as relaxed in MS2", "program": "VASP 6.6.1", "run_in": "MS2", "as_run": ["VASP strained the relaxed crystal, in MS2."], "in_general": "The cell is strained slightly along each independent direction, its atoms are relaxed, and the elastic constants are read from the stresses, in the ground state's own method and magnetic order. The moduli are Hill's means for a dense polycrystal at 0 K. They say how a perfect crystal gives at first, and nothing of when it yields or breaks. Our DFT code, VASP or ABINIT gives the forces and stresses, and our own scripts fit the constants to them. Outside our DFT code they also relax the atoms, and they correct VASP's stress for its cutoff.", "caveats": ["In our tests on magnetic metals, MS2's runs in VASP on one structure settled in states up to 0.17 eV per atom apart."]}, "notes": ["VASP strained the relaxed crystal, in MS2."], "structure": {"cell": {"a": 4.719}, "sites": [["V", "6c", 0.25, 0, 0.5], ["Ge", "2a", 0, 0, 0]], "relaxed_in": "MS2", "starting_structure": "a measured one from the Crystallography Open Database"}, "values": {"bulk_modulus_in_GPa": 198, "shear_modulus_in_GPa": 68, "Young's_modulus_in_GPa": 183}, "notes_on_the_results": {"notes": ["Elastic constants in GPa (atoms relaxed under strains of about 2%): C₁₁ = 327, C₁₂ = 133, C₄₄ = 53.5.", "A polycrystal, by Hill's mean: bulk modulus 198 GPa, shear modulus 68.0 GPa, Young's modulus 183 GPa, Poisson's ratio 0.35."]}, "run_times": {"this_calculation": ["The learned potential PET-OMat, finite-difference Hessian to precondition DFT's relaxation, 3 runs (8 atoms): 2 to 16 s each on 4 vCPUs (AMD EPYC), summing to 34 s.", "VASP, MS2 relaxation in a fixed cell for the elastic constants, 2 runs (8 atoms, 14×14×14 k-mesh, spin-polarised): 67 min (4 steps) and 88 min (5 steps) on 32 vCPUs.", "VASP, MS2 relaxation in a fixed cell for the elastic constants (8 atoms, 14×14×14 k-mesh, spin-polarised, 1 step): 15 min on 16 vCPUs (AMD EPYC).", "Together these used 87 vCPU-hours."]}}